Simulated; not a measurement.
{"formula": "Ge2SeS", "space_group": "Pmc2_1", "property": "pair of antisites", "of": {"defect": "S and Se on each other's sites", "charge": 0}, "method": {"name": "r²SCAN+rVV10 supercell, relaxed in a fixed cell", "program": "dft", "known_error": "It wasn't checked against measurement; in seven tests a larger cell changed it by up to 0.34 eV, and may change it by more where the two atoms aren't neighbours or leave their sites."}, "notes": ["Two nearby atoms of unlike elements, from among S and Se, were exchanged in a supercell of 64 atoms that repeats every 11.7 Å, and all atoms were relaxed in the fixed cell.", "Only the neutral defect was calculated, though in a crystal with a gap a charged one may cost less.", "The remaining notes are on the crystal's structure and ground state.", "The gap in r²SCAN+rVV10 is typically 20 to 30% too narrow, by our tests."], "caution": "Some of these results are doubtful; see the notes after them.", "structure": {"cell": {"a": 3.703, "b": 4.499, "c": 10.748}, "sites": [["Ge", "2a", 0, 0.1086, 0], ["Ge", "2b", 0.5, 0.3558, 0.2485], ["Se", "2a", 0, 0.2617, 0.7685], ["S", "2b", 0.5, 0.2392, 0.4682]], "relaxed_in": "r²SCAN+rVV10", "starting_structure": "a calculated one from the Materials Project"}, "values": {"energy_to_exchange_two_nearby_atoms_eV": -0.02}, "ground_state": {"method": "r²SCAN+rVV10", "program": "dft", "energy_above_hull_meV_per_atom": 31, "magnetic_order": "none"}, "notes_on_the_results": {"notes": ["The cheapest pair is S–Se (3.72 Å), whose exchange takes −0.02 eV. Since that is below zero, the crystal is lower with some atoms exchanged than in this order.", "The mean distance to the atoms that were nearest to each site goes from 2.44 to 2.56 Å with Se on S's site (3 Ge) and from 2.55 to 2.43 Å with S on Se's site (3 Ge).", "The crystal's gap in r²SCAN+rVV10 is 1.24 eV, and the swap leaves no level deep in it, and no free electrons or holes.", "A learned potential (PET-OMat) gave DFT its first guesses, and found no other low minimum by pushing the atoms around this pair, leaving aside any in which it goes back. Also relaxed: S–Se (3.62 Å), at the same energy. The relaxation kept any symmetry that the pair has, which may be all that stops its atoms from going back."]}, "run_times": {"this_property": ["The learned potential PET-OMat, relaxations of a supercell with an antisite pair (64 atoms, 2 defect positions): 25 s on 16 vCPUs (AMD EPYC).", "r²SCAN+rVV10 relaxation in a fixed cell, 3 runs (64 atoms, 9 k-points): from 58 s (5 steps) to 75 s (4 steps) on 16 vCPUs (AMD EPYC), summing to 3.4 min.", "r²SCAN+rVV10 single point, 6 runs (64 atoms): from 57 s (16 k-points) to 1.7 min (9 k-points, spin-polarised) on 16 vCPUs (AMD EPYC), summing to 6.9 min.", "r²SCAN+rVV10 single point, 2 runs (8 atoms): 13 s (72 k-points) and 15 s (128 k-points) on 4 vCPUs (AMD EPYC).", "Together these used 2.9 vCPU-hours.", "Its runs, timed or not, include those on the perfect crystal."]}}